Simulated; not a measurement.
{"formula": "YIn2CrS6", "space_group": "R3", "property": "magnetocrystalline anisotropy and orbital moments", "method": {"name": "r²SCAN with spin–orbit coupling, in the projected form, by second variation", "program": "dft", "known_error": "On insulators with first-row d³ or high-spin d⁵ ions in our tests, it missed the measured anisotropy by up to 0.35 meV per magnetic atom. On eight of those in the DFT code, second variation missed by up to 0.13 meV, which was half of that crystal's measured value, and gave the wrong sign for one with a tiny anisotropy. r²SCAN has no unique form for spins that can tilt. On 60 random magnets with small cells, in the DFT code but with older PAW data and coarser k-meshes, the spin–orbit part in its multicollinear form, which we trust less, differed from the projected form's by a median of 21%, and had the other sign for 6. In the projected form, second variation came within 10% of self-consistent runs for 56 of the 58 of those that had both."}, "notes": ["These values belong to the calculated collinear order, which may well not be the real one, and another order would have others.", "The anisotropy is for 0 K, and includes the dipolar energy. We haven't tested the orbital moments against measurements.", "An element's sites are numbered as they come in the structure.", "The remaining notes are on the crystal's structure and ground state.", "r²SCAN can choose the wrong magnetic order, or give one to a crystal that really has none."], "caution": "Some of these results are doubtful; see the notes after them.", "values": {"anisotropy_constant_MJ_per_m3": 0.0001, "anisotropy_energy_meV_per_magnetic_atom": 0.0001, "hard_axis": "[1 0.42 −0.38]", "direction_is_clear_of_the_known_error": false, "orbital_moments_μB": {"spins along [0.07 1 −0.01]": {"Cr": -0.019}, "spins along [1 0.47 0.27]": {"Cr": -0.019}}}, "structure": {"cell": {"a": 6.528, "c": 17.646}, "sites": [["Y", "3a", 0, 0, 0], ["In", "3a", 0, 0, 0.2007], ["In", "3a", 0, 0, 0.7114], ["Cr", "3a", 0, 0, 0.508], ["S", "9b", 0.0275, 0.6938, 0.1016], ["S", "9b", 0.0488, 0.3772, 0.261]], "relaxed_in": "r²SCAN", "starting_structure": "a calculated one from the Alexandria database"}, "ground_state": {"method": "r²SCAN", "program": "dft", "energy_above_hull_meV_per_atom": 64, "magnetic_order": "antiferromagnetic"}, "notes_on_the_results": {"notes": ["In the calculated order, spins are opposed in 2/3 of the Cr–Cr pairs at 6.53 Å and in 2/3 at 6.99 Å. The real crystal's pattern can be another.", "Spin–orbit coupling is added to the collinear state by second variation. In r²SCAN the spin moments within atomic spheres are Cr ±2.73, S2 ±0.03 μB. Without spin–orbit coupling, and on a rough k-mesh, the gap is about 2.0 eV.", "The easiest direction comes out as [0.07 1 −0.01]. Spins along [1 0.47 0.27] cost 0.0001 meV per magnetic atom more, and along [1 0.42 −0.38], the hardest, 0.0081. The barrier between the first two is K = 0.0001 MJ/m³. K is less than semilocal functionals usually miss by in an insulator, so which direction is easier isn't settled. The order has less symmetry than the crystal, and this is for the domain whose spins are reversed by the shortest step along [110] and kept by that along b.", "In meV per magnetic atom, the energy along [1 0.47 0.27] less that along [0.07 1 −0.01] is made of −0.0018 from spin–orbit coupling in second variation and +0.0019 from the dipolar fields between the atoms (without a sample's shape). Half the change in each element's spin–orbit energy is Y −0.0004, In −0.0008, Cr +0.0008, S −0.0015. That splits what two elements cause together equally between them, and would add up to the first part if second order were exact.", "Orbital moments are means over a site's atoms, projected on orthogonalised (Löwdin) atomic orbitals, in second variation, and positive where parallel to the atom's spin.", "The dipolar part is summed over the spin density of the run without spin–orbit coupling. It leaves out each atom's field on itself, taking an atom to be all the points that lie nearest to it. With touching spheres as the atoms, it would be +0.0020 meV per magnetic atom, in place of +0.0019.", "In its projected form, r²SCAN sees the spin density only along the direction that is being tested, so a tilt of the spins away from that direction has no exchange field.", "The finest k-mesh has 192 points, with a smearing of 0.05 eV. The directions are compared by their free energies at that smearing. The PAW data and the cutoff, of 528 eV, are the defaults of the DFT code.", "The remaining notes are on the crystal's structure and ground state.", "Without a U, the gap in r²SCAN of a compound with moments on an open d shell can be several times too narrow."]}, "run_times": {"this_property": ["r²SCAN single point (20 atoms, 24 k-points, spin-polarised): 66 s on 4 vCPUs (Intel Xeon).", "NumPy and SciPy, dipolar sum over the spin density: 30 s on 4 vCPUs (Intel Xeon).", "r²SCAN single point with force-theorem magnetic anisotropy, continued from the converged state, 2 runs (20 atoms, 24 k-points, spin-polarised): 2.3 min and 8.8 min (192-point k-mesh for the non-self-consistent bands) on 4 vCPUs (Intel Xeon).", "Together these used 51 vCPU-minutes."]}}